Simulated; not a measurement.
{"material": "Cmcm TaB(010) on Fm-3m ZrB₁₂(100)", "family": "joints between two conductors", "design": {"substrate": "ZrB12", "film": "TaB", "fit": 1}, "method": "One abrupt interface between two stoichiometric slabs in vacuum, at 0 K, with the film strained to the substrate. Indices are on the axes of each space group's standard setting. Each crystal was relaxed beforehand in r²SCAN+rVV10 in VASP. The learned potential PET-MAD ranked its faces and endings, and with D3 chose the arrangement, and but for magnetic metals and some other magnets set the film's thinning and inner displacements and each slab's far face, which DFT holds as they are. r²SCAN+rVV10 in our DFT code (PAW, 480 eV, dipole correction) relaxed up to 6 Å on each side of the interface, and the same atoms of each slab alone, for up to three pairs of endings. The values are those of the pair with the highest work of separation less the cost of its two cuts, which is the potential's less what the bare slabs gain in DFT.", "check_against_measurements": {"summary": "The works were compared with published values for 30 pairs. The 6 pairs of solid elements, whose values rest on estimated surface energies, were 0.27 J/m² off (root mean square), but the 24 of a metal on a carbide, nitride or boride, mostly measured as liquid drops and then raised by 28% (the median by which the solid metals' calculated surface energies exceed their liquids' measured surface tensions), were 1.3 J/m² too high on average, and their differences hardly beat predicting none (1.15 against 1.26 J/m²). The work functions of 41 faces, nearly all of elements, were 0.31 eV off, and 0.11 eV too low on average. Works between other compounds, and the distance, are unchecked. About a fifth of the library was added after this comparison: most of its magnets, ordered alloys and semimetals, every crystal of over 24 atoms, and those with Pr, Nd or a noble gas.", "properties": {"work of separation": {"bar": "missed, with an error in a change of 1.18 J/m², against a bar of 0.45 and 1.44 for predicting no change", "least_change_taken_as_resolved": "1.45 J/m²"}, "contact potential": {"bar": "missed, with an error in a change of 0.41 eV, against a bar of 0.30 and 0.82 for predicting no change", "least_change_taken_as_resolved": "0.45 eV"}}}, "warnings": ["Nothing tests how far the two crystals would react in time, or whether this interface could be grown. Other faces, endings or oxygen contents can give very different values."], "substrate": {"formula": "ZrB12", "space_group": "Fm-3m", "lattice_lengths_A": [7.388, 7.388, 7.388], "face": "(100)", "cells_in_the_ending": 1, "outer_planes_before_relaxing": "B₄, B₄ at 1.2 Å, ZrB₄ at 2.4 Å", "on_the_relaxed_bare_face": "each element's outermost atom lies at a depth of 0.0 Å for B and 2.5 Å for Zr", "bare_work_function_eV": 4.85}, "film": {"formula": "TaB", "space_group": "Cmcm", "lattice_lengths_A": [3.273, 8.664, 3.15], "face": "(010)", "cells_in_the_ending": 1, "outer_planes_before_relaxing": "Ta, B at 0.7 Å, B at 1.8 Å, Ta at 2.5 Å", "on_the_relaxed_bare_face": "each element's outermost atom lies at a depth of 0.0 Å for Ta and 0.4 Å for B", "note": "The lattice lengths are the unstrained crystal's, and the bare levels the strained film's.", "bare_work_function_eV": 3.86}, "fit": "5 cells of TaB(010) on 2 of ZrB₁₂(100), with [201] along [001], in 54.6 Å² and 138 atoms; the film is strained by +4.9% and +0.9% in the plane and −1.1% along its normal", "values": {"work_of_separation_J_per_m2": 4.92, "shortest_distance_across_A": 1.88, "contact_potential_eV": -0.99}, "standard_errors": {"work_of_separation_J_per_m2": 0.54, "contact_potential_eV": 1.03, "shortest_distance_across_A": 0.1}, "definitions": {"work_of_separation_J_per_m2": "The energy to part the interface into two relaxed slabs, with the film still strained.", "shortest_distance_across_A": "The shortest distance between an atom of the substrate and one of the film.", "contact_potential_eV": "The film's work function less the substrate's, on the bare faces that join.", "standard_errors": "Rough allowances for tied endings, a field in a slab, charge in r²SCAN's bands or a semimetal's gap on the k-mesh. They aren't statistical, and leave out the method's own error."}, "search": ["the learned potential PET-MAD, with D3's dispersion, relaxed 32 placings of 4 pairs of endings, and has a work of separation of 4.88 J/m² for this one", "ZrB₁₂ ends, before relaxing and in one cell of its face, in B₄, B₄ at 1.2 Å, ZrB₄ at 2.4 Å", "TaB ends, before relaxing and in one cell of its face, in Ta, B at 0.7 Å, B at 1.8 Å, Ta at 2.5 Å"], "other_endings": ["in the same DFT with TaB ending in B, Ta at 0.7 Å, Ta at 2.5 Å, which ranks 0.56 J/m² behind: contact potential +0.15 eV and work of separation 4.12 J/m², with a bare work function of 5.00 eV for TaB and B–B nearest across (its joined cell's furthest atom, of B, moved 0.56 Å)", "in the same DFT with ZrB₁₂ ending in ZrB₄, B₄ at 1.3 Å, B₄ at 2.4 Å and TaB ending in B, Ta at 0.7 Å, Ta at 2.5 Å, which ranks 0.77 J/m² behind: contact potential +1.07 eV and work of separation 3.83 J/m², with a bare work function of 3.94 eV for ZrB₁₂, a bare work function of 5.00 eV for TaB and B–B nearest across (its joined cell's furthest atom, of B, moved 0.54 Å)", "another pair of endings ties with the first, in this ranking or in the potential's alone, so its values could have come first"], "bonding": "shortest distance across 1.88 Å (B–B, the film's atom first); contacts within 1.17 times their covalent radii and 0.7 Å of both atoms' shortest: B–B 3.7 per nm² at 1.88 Å, Ta–B 33.0 per nm² at 2.11–2.67 Å", "structure": {"cell_A": [[5.224, 5.224, 0.0], [-5.224, 5.224, 0.0], [0.0, 0.0, 35.84]], "symbols": "Zr B B B B B B B B B B B B Zr B B B B B B B B B B B B Zr B B B B B B B B B B B B Zr B B B B B B B B B B B B Zr B B B B B B B B B B B B Zr B B B B B B B B B B B B Ta B B Ta Ta B B Ta Ta B B Ta Ta B B Ta Ta B B Ta Ta B B Ta Ta B B Ta Ta B B Ta Ta B B Ta Ta B B Ta Ta B B Ta Ta B B Ta Ta B B Ta Ta B B Ta Ta B B Ta", "substrate_atoms": 78, "positions_from_the_learned_potential_A": [[-2.57, 7.78, 7.2], [-1.55, 5.5, 6.78], [-3.19, 5.3, 7.0], [-0.06, 3.16, 7.05], [-0.26, 1.53, 6.77], [-4.3, 6.11, 8.01], [-0.9, 9.53, 8.0], [0.99, 4.24, 7.92], [-0.83, 6.06, 8.25], [-3.49, 6.93, 9.31], [-1.7, 8.72, 9.3], [1.74, 3.48, 9.28], [-1.71, 6.93, 9.4], [-5.22, 5.23, 10.56], [0.86, 2.62, 10.56], [-0.83, 7.87, 10.59], [-2.65, 6.05, 10.59], [2.6, 4.37, 10.56], [3.5, 3.5, 11.83], [1.73, 1.73, 11.83], [-1.73, 6.95, 11.83], [1.73, 3.5, 11.83], [4.3, 4.34, 13.16], [0.87, 0.87, 13.02], [-0.89, 6.1, 13.0], [0.91, 4.31, 13.08], [-2.7, 7.72, 14.0], [-1.77, 5.26, 14.29], [-3.45, 5.19, 14.29], [0.0, 3.45, 14.3], [-0.01, 1.76, 14.3], [-4.21, 6.23, 15.49], [-0.9, 9.35, 15.36], [0.6, 4.68, 15.88], [-0.77, 5.92, 15.76], [1.95, 2.09, 16.36], [-1.78, 8.38, 16.41], [1.92, 3.71, 15.97], [-1.83, 6.76, 17.09], [2.65, 7.78, 7.2], [3.68, 5.5, 6.78], [2.03, 5.3, 7.0], [-0.06, 8.38, 7.05], [-0.26, 6.75, 6.77], [0.92, 6.11, 8.01], [-0.9, 4.31, 8.0], [-4.23, 4.24, 7.92], [-0.83, 0.84, 8.25], [1.73, 6.93, 9.31], [-1.7, 3.49, 9.3], [1.74, 8.71, 9.28], [-1.71, 1.71, 9.4], [0.01, 5.23, 10.56], [0.86, 7.85, 10.56], [-0.83, 2.65, 10.59], [2.58, 6.05, 10.59], [-2.62, 4.37, 10.56], [-1.73, 3.5, 11.83], [1.73, 6.95, 11.83], [-1.73, 1.73, 11.83], [1.73, 8.72, 11.83], [-0.87, 4.35, 13.02], [0.92, 6.11, 13.18], [4.31, 6.13, 13.06], [-4.33, 4.34, 13.02], [-2.53, 2.74, 14.0], [3.45, 5.44, 14.46], [1.77, 5.0, 14.46], [0.15, 8.67, 14.26], [-0.17, 7.0, 14.26], [0.9, 6.33, 15.35], [-1.01, 4.22, 15.49], [-4.46, 4.53, 15.77], [4.62, 5.79, 15.85], [1.77, 7.31, 16.4], [-1.96, 3.15, 16.36], [-3.4, 3.7, 17.1], [3.3, 6.75, 15.98], [-0.53, 1.06, 29.07], [2.6, 5.23, 28.43], [4.17, 4.71, 27.36], [2.08, 3.67, 26.66], [4.17, 4.72, 24.85], [2.08, 3.67, 24.16], [-0.53, 1.06, 23.08], [2.6, 5.24, 22.4], [-0.51, 1.05, 20.6], [2.6, 5.24, 19.93], [4.16, 4.72, 18.89], [2.01, 3.65, 18.15], [-1.58, 8.37, 29.07], [1.56, 2.1, 28.43], [-2.1, 6.8, 27.36], [-4.19, 5.76, 26.66], [-2.1, 6.81, 24.85], [-4.19, 5.76, 24.16], [-1.58, 8.37, 23.08], [1.56, 2.1, 22.39], [-1.59, 8.36, 20.59], [1.55, 2.08, 19.9], [-2.04, 6.75, 18.9], [-4.15, 5.8, 17.99], [-2.62, 5.24, 29.07], [0.51, 9.41, 28.43], [-3.14, 3.67, 27.36], [-0.01, 7.85, 26.66], [-3.14, 3.67, 24.85], [-0.01, 7.85, 24.16], [-2.62, 5.24, 23.08], [0.51, 9.41, 22.39], [-2.62, 5.24, 20.57], [0.49, 9.42, 19.88], [-3.2, 3.72, 18.91], [-0.01, 7.85, 18.08], [1.56, 7.33, 29.07], [-0.53, 6.28, 28.43], [1.03, 5.76, 27.36], [-1.05, 4.71, 26.66], [1.03, 5.76, 24.85], [-1.06, 4.71, 24.16], [1.56, 7.33, 23.08], [-0.53, 6.28, 22.39], [1.57, 7.33, 20.59], [-0.51, 6.27, 19.88], [1.05, 5.75, 18.89], [-1.09, 4.66, 17.99], [0.51, 4.19, 29.07], [-1.58, 3.14, 28.43], [-0.01, 2.62, 27.36], [3.12, 6.8, 26.66], [-0.01, 2.63, 24.85], [3.12, 6.8, 24.16], [0.51, 4.19, 23.08], [-1.58, 3.15, 22.39], [0.49, 4.2, 20.6], [-1.57, 3.17, 19.9], [-0.01, 2.62, 18.91], [3.19, 6.82, 18.16]], "relaxed_positions_A": [[-2.57, 7.78, 7.2], [-1.55, 5.5, 6.78], [-3.19, 5.3, 7.0], [-0.06, 3.16, 7.05], [-0.26, 1.53, 6.77], [-4.3, 6.11, 8.01], [-0.9, 9.53, 8.0], [0.99, 4.24, 7.92], [-0.83, 6.06, 8.25], [-3.49, 6.93, 9.31], [-1.7, 8.72, 9.3], [1.74, 3.48, 9.28], [-1.71, 6.93, 9.4], [-5.22, 5.23, 10.56], [0.86, 2.62, 10.56], [-0.83, 7.87, 10.59], [-2.65, 6.05, 10.59], [2.6, 4.37, 10.56], [3.5, 3.5, 11.83], [1.73, 1.73, 11.83], [-1.73, 6.95, 11.83], [1.73, 3.5, 11.83], [4.38, 4.34, 13.01], [0.88, 0.86, 13.01], [-0.93, 6.13, 13.03], [0.89, 4.34, 13.05], [-2.7, 7.84, 14.04], [-1.77, 5.28, 14.33], [-3.45, 5.18, 14.33], [-0.02, 3.45, 14.27], [0.01, 1.77, 14.28], [-4.23, 6.23, 15.52], [-0.95, 9.34, 15.42], [0.7, 4.6, 15.59], [-0.69, 5.9, 15.81], [1.94, 2.05, 16.48], [-1.84, 8.35, 16.5], [1.78, 3.69, 16.32], [-1.83, 6.74, 17.2], [2.65, 7.78, 7.2], [3.68, 5.5, 6.78], [2.03, 5.3, 7.0], [-0.06, 8.38, 7.05], [-0.26, 6.75, 6.77], [0.92, 6.11, 8.01], [-0.9, 4.31, 8.0], [-4.23, 4.24, 7.92], [-0.83, 0.84, 8.25], [1.73, 6.93, 9.31], [-1.7, 3.49, 9.3], [1.74, 8.71, 9.28], [-1.71, 1.71, 9.4], [0.01, 5.23, 10.56], [0.86, 7.85, 10.56], [-0.83, 2.65, 10.59], [2.58, 6.05, 10.59], [-2.62, 4.37, 10.56], [-1.73, 3.5, 11.83], [1.73, 6.95, 11.83], [-1.73, 1.73, 11.83], [1.73, 8.72, 11.83], [-0.88, 4.37, 13.01], [0.85, 6.11, 13.02], [4.33, 6.11, 13.04], [-4.29, 4.32, 13.04], [-2.54, 2.62, 14.04], [3.45, 5.2, 14.27], [1.78, 5.25, 14.26], [0.12, 8.67, 14.27], [-0.14, 7.0, 14.28], [0.96, 6.34, 15.41], [-0.99, 4.23, 15.52], [-4.53, 4.56, 15.82], [4.53, 5.85, 15.61], [1.84, 7.33, 16.49], [-1.94, 3.18, 16.48], [-3.38, 3.72, 17.2], [3.44, 6.77, 16.31], [-0.52, 1.04, 29.28], [2.62, 5.22, 28.64], [4.19, 4.7, 27.57], [2.1, 3.65, 26.87], [4.19, 4.7, 25.06], [2.1, 3.66, 24.37], [-0.51, 1.04, 23.29], [2.62, 5.22, 22.6], [-0.5, 1.03, 20.79], [2.62, 5.22, 20.09], [4.2, 4.71, 19.05], [2.12, 3.57, 18.4], [-1.56, 8.36, 29.28], [1.57, 2.09, 28.64], [-2.08, 6.79, 27.57], [-4.17, 5.74, 26.87], [-2.08, 6.79, 25.06], [-4.17, 5.74, 24.37], [-1.56, 8.36, 23.29], [1.58, 2.08, 22.6], [-1.55, 8.35, 20.77], [1.54, 2.05, 20.11], [-2.02, 6.72, 19.07], [-4.11, 5.78, 18.16], [-2.61, 5.22, 29.28], [0.53, 9.4, 28.64], [-3.13, 3.65, 27.57], [0.01, 7.83, 26.87], [-3.13, 3.66, 25.06], [0.01, 7.83, 24.37], [-2.6, 5.22, 23.29], [0.53, 9.4, 22.6], [-2.6, 5.22, 20.77], [0.5, 9.42, 20.05], [-3.19, 3.73, 19.07], [0.0, 7.84, 18.22], [1.57, 7.31, 29.28], [-0.52, 6.26, 28.64], [1.05, 5.74, 27.57], [-1.04, 4.7, 26.87], [1.05, 5.75, 25.06], [-1.04, 4.7, 24.37], [1.57, 7.31, 23.29], [-0.51, 6.27, 22.6], [1.57, 7.32, 20.77], [-0.49, 6.25, 20.04], [1.03, 5.74, 19.05], [-1.09, 4.67, 18.15], [0.53, 4.18, 29.28], [-1.56, 3.13, 28.64], [0.01, 2.61, 27.57], [3.14, 6.79, 26.87], [0.01, 2.61, 25.06], [3.14, 6.79, 24.37], [0.53, 4.18, 23.29], [-1.56, 3.14, 22.6], [0.52, 4.19, 20.78], [-1.53, 3.17, 20.1], [0.01, 2.61, 19.11], [3.12, 6.87, 18.39]], "largest_force_eV_per_A": 0.05}, "run_times": ["structure search with the learned potential PET-MAD and D3 (138 atoms): 514 s on 16 vCPUs (AMD EPYC).", "r²SCAN+rVV10 relaxation of a slab in our DFT code, 7 runs (60 to 138 atoms): 38 to 433 s each on 16 vCPUs (AMD EPYC).", "r²SCAN+rVV10 single point of a slab in our DFT code, 6 runs (60 to 138 atoms): 15 to 122 s each on 16 vCPUs (AMD EPYC, Intel Xeon).", "r²SCAN+rVV10 single point of a slab in our DFT code (60 atoms): 111 s on 16 vCPUs (Intel Xeon)."]}